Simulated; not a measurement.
{"formula": "Li2MgSiSe4", "space_group": "Pmn2_1", "property": "refractive index and optical absorption", "method": {"name": "r²SCAN by independent particles, moved to HSE06's gap, without excitons, local fields, phonons or spin–orbit coupling", "program": "dft", "known_error": "In our tests on 54 crystals with direct gaps over 1.2 eV, it missed the refractive index measured below the gap by 3% on average, while Abbe numbers were about a quarter too high, and absorption near the edge was often only half the measured."}, "notes": ["The onsets share the error of HSE06's gap. In our tests on 150 semiconductors to which it gave 1 to 4 eV, HSE06 missed the measured gap by 0.3 eV on average, and was up to about 1 eV too narrow in ionic ones.", "The remaining notes are on the crystal's structure and ground state.", "The gap in r²SCAN is typically 20 to 30% too narrow, by our tests."], "values": {"refractive_index_at_long_wavelengths": 2.15, "electronic_permittivity": 4.63, "refractive_index_at_589_nm": 2.24, "refractive_index_at_589_nm_by_polarisation": {"along a": 2.24, "along b": 2.23, "along c": 2.25}, "birefringence_at_long_wavelengths": 0.014, "birefringence_at_589_nm": 0.017, "abbe_number": 18, "onset_of_direct_absorption_at_1_per_μm_eV": 3.73, "onset_above_band_gap_eV": 0.25, "onset_of_direct_absorption_at_10_per_μm_eV": 4.44, "direct_absorption_at_589_nm_per_μm": 0, "efficiency_of_an_ideal_solar_cell_0.5_μm_thick_by_direct_absorption_percent": 0.6}, "structure": {"cell": {"a": 7.969, "b": 7.171, "c": 6.613}, "sites": [["Li", "4b", 0.2445, 0.1715, 0], ["Mg", "2a", 0, 0.3557, 0.495], ["Si", "2a", 0, 0.6724, 1.0002], ["Se", "2a", 0, 0.373, 0.8878], ["Se", "2a", 0, 0.6841, 0.3444], ["Se", "4b", 0.2311, 0.8287, 0.8854]], "relaxed_in": "r²SCAN", "starting_structure": "a calculated one from the Alexandria database"}, "ground_state": {"method": "r²SCAN", "program": "dft", "energy_above_hull_meV_per_atom": 0, "magnetic_order": "none"}, "notes_on_the_results": {"notes": ["Every transition is moved up by 0.48 eV, which makes the least direct gap 3.48 eV, as in HSE06. That is also its band gap.", "The transition across r²SCAN's least direct gap, at Γ, is forbidden or nearly so: its Kane energy 2|p|²/m is under 0.01 eV. The first transition at that point whose mean Kane energy is 1 eV or more lies 0.06 eV higher.", "Some polarisation reaches 1 per μm at 3.58 eV, and at 3.90 eV all of them do, a spread of 0.32 eV. By axis, it is first reached at 3.58 eV along a, 3.90 eV along b and 3.79 eV along c.", "Up to 10 eV, the mean ε₂, smoothed by 0.1 eV, has peaks of 7.9 at 5.9 eV and 8.4 at 7.8 eV."]}, "run_times": {"this_property": ["HSE06 single point with band energies (16 atoms, 3×3×3 k-mesh, bands at 10 k-points): 66 s on 16 vCPUs (Intel Xeon).", "r²SCAN single point with independent-particle optics (16 atoms, 48 k-points, 24-point k-mesh for the optics, 154 bands, k·p interpolation between the k-points): 2.8 min on 4 vCPUs (Intel Xeon).", "r²SCAN single point with independent-particle optics (16 atoms, 48 k-points, 1 k-point for the optics, 32 empty bands): 65 s on 4 vCPUs (Intel Xeon).", "Together these used 33 vCPU-minutes."]}}